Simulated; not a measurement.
{"formula": "FeGa3", "space_group": "P4_2/mnm", "property": "doping limits", "method": {"name": "r²SCAN supercells of the charged native defects, at one k-point, corrected for their size, and set against HSE06's band edges", "program": "VASP 6.6.1, with our DFT code for the band edges and the permittivity, and pydefect 0.10.1 for the correction", "known_error": "Where two crystals' limits differed by 0.75 eV or more, the one with the lower value had reached the higher measured carrier density in 26 of 26 p-type pairs, mostly against three oxides, and 36 of 47 n-type ones, and in wide gaps the limits can be too hopeful by 0.7 eV or more."}, "notes": ["A limit is the Fermi level at which the first of these native defects costs nothing, and says nothing of whether a dopant dissolves or is shallow.", "The remaining notes are on the crystal's structure and ground state.", "In an intermetallic compound, boride, carbide or silicide of a transition metal, the gap in r²SCAN can be too wide as well as too narrow."], "values": {"host_band_gap_eV": 0.97, "p_type_limit_above_valence_band_eV": -0.11, "n_type_limit_below_conduction_band_eV": -0.46, "growth_for_these_limits": "the best for each doping"}, "structure": {"cell": {"a": 6.185, "c": 6.495}, "sites": [["Fe", "4f", 0.157, 0.157, 0], ["Ga", "4c", 0, 0.5, 0], ["Ga", "8j", 0.3447, 0.3447, 0.2637]], "relaxed_in": "r²SCAN", "starting_structure": "a measured one from the Crystallography Open Database"}, "ground_state": {"method": "r²SCAN", "program": "our DFT code", "energy_above_hull_meV_per_atom": 0, "magnetic_order": "none"}, "notes_on_the_results": {"notes": ["The limits are from vacancies of Fe and Ga; interstitial Fe and Ga; the antisites Fe on Ga and Ga on Fe. Net charges are in brackets, with any spin. The elements' usual charges are no guide here, so each is taken with its electrons paired at growing charges of both signs, up to one that is too great for it, and beyond 4 only as far as its ions' full charges lead. Unpaired electrons are tried where one of those states has a level for them. A listed state needn't be the defect's stable one anywhere in the gap, and at a high charge may include carriers that the host traps beside it. High spins are tried on an added Fe atom, but seldom on those around a defect. A defect that rebuilds its bonds in a way that wasn't calculated may cost less, which would make a limit too hopeful. The supercell has 64 atoms, and its images lie 10.9 Å apart. There, at one mean-value k-point, away from Γ, VASP relaxed 116 defect structures with PBEsol, and then, with r²SCAN, each defect's best at each charge that it held. A relaxation stops, often at its first step in the second functional, once it is predicted to gain under 4 meV more in the first or 8 meV in the second, and that gain is counted. One that runs out of steps may have up to 50 meV left. The size correction (after Kumagai and Oba) uses a static permittivity of 37 to 44 by axis.", "Aligned by the mean electrostatic potential, HSE06's valence-band top lies 0.24 eV below r²SCAN's, and its conduction-band bottom 0.12 eV above r²SCAN's, whose gap is 0.61 eV with the supercell's settings. HSE06 may make the gap of a non-magnetic compound of Fe far too wide, as it does that of pyrite, FeS₂, by over 1 eV, and the limits then too deep. The chemical potentials are bounded by the crystal's competing phases, calculated in our DFT code with r²SCAN at 0 K. Any lower form of its own formula is ignored.", "p-type limit: −0.11 eV, counted from the valence-band top into the gap, and so inside the band. Only with the Fermi level there would interstitial Fe (3+, spin 5/2) cost nothing. By HSE06's edges that is too near the edge to tell whether p-type doping is hindered. This is in the growth that favours p-type doping most, with chemical potentials, counted from the elements at 0 K, of −0.41 eV for Fe and 0.00 eV for Ga, in equilibrium with elemental Ga.", "In that growth, with the Fermi level at the valence-band top, the formation energies, in the order in which the donors would pin it, are 0.32 eV for interstitial Fe (3+, spin 5/2), 0.58 eV for Fe on Ga (4+, spin 3/2), 0.61 eV for Ga on Fe (4+, spin 1/2), 0.50 eV for Ga on Fe (3+, spin 1), 0.58 eV for interstitial Ga (3+), 0.40 eV for interstitial Ga (2+, spin 1/2), 0.62 eV for Fe on Ga (3+, spin 1), 0.56 eV for interstitial Fe (2+, spin 2), 0.88 eV for the Ga vacancy (3+, spin 1), 0.80 eV for Ga on Fe (2+, spin 1/2), 1.66 eV for interstitial Fe (4+), 1.31 eV for the Fe vacancy (2+), 1.00 eV for interstitial Fe (+, spin 3/2), 1.00 eV for interstitial Ga (+, spin 1), 1.24 eV for the Fe vacancy (+, spin 1/2), 1.36 eV for Ga on Fe (+), 2.02 eV for the Ga vacancy (+) and 3.57 eV for Fe on Ga (+). Where a defect costs more at a greater charge, by these energies it never takes that charge with the Fermi level in the gap. Interstitial Fe (3+, spin 5/2) has 8 Ga at 2.53 to 2.60 Å.", "n-type limit: −0.46 eV, counted from the conduction-band bottom into the gap, and so inside the band. Only with the Fermi level there would the Fe vacancy (3−, spin 1/2) cost nothing. This is in the growth that favours n-type doping most, with chemical potentials, counted from the elements at 0 K, of −0.14 eV for Fe and −0.09 eV for Ga, in equilibrium with solid Fe₃Ga₄ from the Materials Project.", "In that growth, with the Fermi level at the conduction-band bottom, the formation energies, in the order in which the acceptors would pin it, are 1.38 eV for the Fe vacancy (3−, spin 1/2), 1.41 eV for the Ga vacancy (3−), 1.06 eV for Fe on Ga (2−, spin 3/2), 1.21 eV for interstitial Fe (2−, spin 2), 1.21 eV for the Fe vacancy (2−), 2.56 eV for Fe on Ga (3−), 0.89 eV for Fe on Ga (−, spin 2), 1.23 eV for interstitial Fe (−, spin 3/2), 1.37 eV for the Fe vacancy (−, spin 1/2), 2.07 eV for interstitial Ga (−), 2.42 eV for the Ga vacancy (−) and 2.85 eV for Ga on Fe (−). Where a defect costs more at a greater charge, by these energies it never takes that charge with the Fermi level in the gap. Around the Fe vacancy (3−, spin 1/2), its 8 nearest Ga (at first 2.33 to 2.47 Å away) move by up to 0.2 Å inwards, and its nearest Fe (at first 2.75 Å away) moves about 0.05 Å outwards.", "The Fe vacancy (4+), the Fe vacancy (3+), the Ga vacancy (4+), the Ga vacancy (2+) and Fe on Ga (2+) are left out, since each doesn't hold that charge here, and takes electrons from the valence band or from distant atoms. The Fe vacancy (4−), interstitial Fe (4−), interstitial Fe (3−), interstitial Ga (3−), interstitial Ga (2−), Ga on Fe (3−) and Ga on Fe (2−) are left out, since each doesn't hold that charge here, and gives electrons to the conduction band or to distant atoms. Whether a defect holds a charge was tested only in PBEsol or r²SCAN, so a state that is left out might be held with the Fermi level between r²SCAN's band edge and HSE06's. Both limits lie beyond r²SCAN's own band edges, so such a state could pin the Fermi level sooner. A hole or an electron in a wide orbital that is made of a band's own states is taken to move with that band's edge from r²SCAN to HSE06. The formation energies above include that change, which is 0.48 eV for the Fe vacancy (2+), 0.24 eV for the Fe vacancy (+, spin 1/2), 0.24 eV for the Ga vacancy (3+, spin 1), 0.48 eV for interstitial Fe (4+), 0.48 eV for Fe on Ga (+), 0.24 eV for Ga on Fe (4+, spin 1/2), 0.12 eV for the Fe vacancy (3−, spin 1/2), 0.48 eV for the Ga vacancy (−), 0.12 eV for interstitial Fe (2−, spin 2), 0.12 eV for interstitial Fe (−, spin 3/2), 0.24 eV for interstitial Ga (−), 0.12 eV for Fe on Ga (2−, spin 3/2) and 0.24 eV for Ga on Fe (−)."]}, "run_times": {"this_property": ["Our DFT code, r²SCAN single point (16 atoms, 36 k-points): 9 s on 4 vCPUs (AMD EPYC).", "Our DFT code, HSE06 single point with band energies (16 atoms, 54 k-points, bands at 3 k-points): 88 s on 16 vCPUs (AMD EPYC).", "Our DFT code, r²SCAN single point with band energies (16 atoms, 5×5×5 k-mesh, bands at 4 k-points): 9 s on 4 vCPUs (AMD EPYC).", "Our DFT code, r²SCAN DFPT Γ-point phonons, permittivity and Born charges with their ground state (16 atoms, 5×5×5 k-mesh, 5×5×5 k-mesh for the density and further k-points of its own for the field's response): 75 s on 16 vCPUs (AMD EPYC).", "pydefect, finite-size charge corrections, 166 runs: 2 to 3 s each on 4 vCPUs, summing to 5.9 min.", "Its runs, timed or not, include those on the perfect crystal, and any on an element, but not those behind its hull of competing phases."]}}